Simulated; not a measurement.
{"material": "amorphous SiO₂/largely crystalline HfO₂ with an oxide layer of Gd, at 3.6×10¹⁴ cations/cm²", "family": "thinner and thicker dipole layers between amorphous silica and largely crystalline hafnia", "design": {"dopant": "Gd", "codopant": null, "share": 50, "cations": 4}, "added_cations_1e14_per_cm2": {"Gd": 3.63}, "method": "Learned potentials made this structure. NEP89 quenched the two films, and PET-MAD relaxed them, and then, with every mass set to 25 u, melted the middle of the stack at 5000 K, held it at 3200 K for 4.5 ps, cooled it to 1400 K in 9 ps and then to 100 K, and relaxed it. r²SCAN in VASP at 420 eV (PAW, Γ point, dipole correction) then relaxed it for up to 12 steps, towards 0.12 eV/Å. Atoms tagged 0 stayed where the potentials put them, and those tagged 2 moved as one body. A threshold shift is the vacuum step of a blank, which is the same stack with a layer of HfO₂, less this stack's. The learned potential is poor for open 4f shells, so it melted Y in place of Gd, and only the DFT relaxation tells the two apart. There Gd is trivalent, with its 4f electrons held in the core, so their levels are left out of the gap. Our DFT code has no PAW file of Eu, Gd or Yb with 4f in the core, so VASP calculated these cells. The undoped ones are our DFT code's. The blank's layer has as many cations as this one. What HSE06 adds to the blank is taken from a blank with eight. No cell was tested for whether bonds still join the silica to the hafnia.", "check_against_measurements": "At this dose the method failed its check. With La, Al and Y, mean shifts from the blank were 0.165 V off, where predicting no shift gives 0.166, though the three came out in the measured order. From the stack with no layer, which wasn't the check's zero, they were 0.05 V off. The measured values were interpolated or scaled from other doses, and the other elements and quantities are unchecked at this one. Measured with Gd alone, in other stacks: about −0.35 V from a cap of unknown dose, though +0.11 V without the gate's silicon overlayer (Caraveo-Frescas et al., Applied Physics Letters, 2012).", "limits": "There is no silicon channel, gate metal or fixed charge, and the layer was put at the interface by hand. The potentials have no explicit long-range electrostatics. PET-MAD's energies favour large dipoles more than r²SCAN's do, so it probably exaggerates differences between layers. The slab's free faces can set its gap. The melt's height is fixed by an assumed volume for each oxide, which the added thickness mostly repeats.", "note": "This is one small glass. Its step scatters from glass to glass by 0.6 to 1.2 V, depending on the layer, so only the mean of many is a prediction. A state's shares are of its weight inside VASP's PAW spheres, and another division would give other shares.", "zero_of_the_shifts": "The blank only adds HfO₂ to HfO₂, which should shift nothing, yet its vacuum step lies 0.21 ± 0.05 V from that of the stack with no layer, for an unknown cause. So the zero of these shifts is unsure by about that much, and those from the blank were mostly more negative than the measured ones.", "threshold_shift_of_all_cells_V": {"mean": -0.266, "standard_error": 0.08, "cells": 127, "mean_from_the_stack_with_no_layer": -0.051}, "r2SCAN": {"vacuum_step_hafnia_less_silica_eV": -1.148, "slab_gap_eV": 4.488, "highest_filled_state_shares": {"Si": 0.0, "O": 0.95, "Hf": 0.05, "Gd": 0.0}, "lowest_empty_state_shares": {"Si": 0.0, "O": 0.14, "Hf": 0.86, "Gd": 0.0}, "threshold_shift_V": -0.825, "largest_force_left_eV_per_angstrom": 0.114, "dopants": {"Gd": {"effective_coordination_number": 4.69, "oxygen_bond_angstrom": 2.245, "share_of_its_oxygens_on_Si": 0.84, "share_of_its_oxygens_on_Hf": 0.32}}, "Si_O_Si_bridges": 40, "oxygens_on_one_Si": 16, "O_O_bonds": 0}, "structure_from_the_learned_potentials": {"cell_angstrom": [10.5, 10.5, 28.0], "elements": "Si O O O O O Si Si Si O O Si O O O O Si O Si O O Si Si O O O Si O O Si O O Si Si O Si O Si O O Si Si Si O O O O O Si O O O O O O O O O Si O O O Si O Si O Si O O O Si O Hf Hf Hf O O O O O O O O O O O O Hf Hf Hf O O Hf Hf Hf O Hf Hf O Hf Hf O O O O O Hf O O O Hf Hf O Hf O O O Hf O Hf O O O O O O O O Hf O O O O O O Hf Hf Hf O Hf O O O O Gd Gd O O Gd Gd O O O O", "tags": "1110001011101001010110000001010001111000110010010101001010110110100101012222112221122111111211222121212111221111211122122111122222122121222111221111111111", "positions_angstrom": [[9.83, 5.638, 11.156], [9.122, 5.163, 9.802], [6.133, 9.026, 10.212], [1.648, 9.165, 5.612], [3.771, 7.743, 5.234], [7.476, 1.032, 5.875], [0.041, 1.296, 14.154], [8.667, 5.42, 8.288], [8.491, 3.272, 15.416], [3.356, 3.524, 13.436], [7.1, 3.39, 10.584], [5.131, 8.196, 6.021], [6.173, 0.107, 15.285], [7.151, 5.95, 8.168], [3.136, 3.356, 7.177], [9.896, 1.075, 12.599], [9.757, 3.975, 6.265], [9.23, 7.896, 14.097], [4.71, 3.02, 7.149], [4.42, 2.916, 11.091], [1.989, 4.478, 9.257], [0.182, 9.459, 6.228], [2.316, 7.725, 5.93], [6.136, 0.165, 7.897], [9.752, 8.157, 5.89], [8.655, 4.036, 7.454], [6.038, 0.501, 6.337], [0.816, 10.166, 18.368], [9.465, 2.635, 5.46], [2.246, 5.73, 10.285], [4.958, 1.707, 6.211], [1.26, 6.576, 5.511], [10.224, 6.617, 6.075], [6.339, 8.886, 11.84], [5.534, 4.818, 12.453], [5.797, 2.64, 10.134], [9.553, 4.417, 15.897], [5.891, 5.716, 7.179], [1.317, 1.88, 8.479], [0.708, 3.971, 6.983], [5.524, 10.31, 9.374], [4.165, 4.13, 12.204], [0.189, 0.71, 8.637], [9.818, 6.382, 7.647], [1.78, 0.328, 11.838], [0.458, 9.828, 7.804], [9.933, 0.17, 5.512], [3.945, 10.345, 9.637], [9.016, 1.282, 6.228], [2.907, 5.094, 11.648], [6.062, 6.858, 6.005], [10.257, 0.414, 10.139], [9.345, 1.273, 7.849], [4.539, 5.926, 8.071], [6.047, 7.495, 12.49], [2.402, 7.455, 7.54], [10.44, 8.994, 12.005], [9.585, 5.311, 5.337], [0.257, 0.035, 11.625], [3.188, 6.991, 9.842], [4.741, 8.423, 7.592], [7.896, 9.294, 12.163], [9.092, 8.264, 12.536], [5.104, 2.772, 8.693], [5.58, 0.614, 13.891], [5.697, 9.625, 5.514], [1.774, 3.389, 8.048], [0.81, 6.259, 10.833], [5.662, 4.224, 6.579], [7.811, 3.958, 14.121], [3.788, 7.325, 8.347], [6.054, 1.046, 10.36], [4.375, 4.543, 22.326], [7.876, 9.795, 22.345], [6.125, 1.878, 21.23], [7.875, 0.763, 20.952], [1.909, 8.293, 16.624], [7.586, 2.683, 16.661], [6.127, 8.501, 22.714], [4.376, 3.29, 20.742], [7.879, 8.545, 20.759], [4.553, 10.285, 17.861], [7.648, 6.774, 17.156], [6.123, 5.69, 22.759], [6.122, 0.444, 22.766], [7.462, 10.058, 17.844], [6.124, 1.952, 19.0], [2.992, 2.482, 15.294], [4.308, 8.541, 18.597], [5.741, 5.941, 17.286], [6.061, 7.544, 19.028], [4.375, 0.762, 20.944], [9.561, 5.894, 17.242], [0.964, 1.569, 18.366], [4.375, 9.797, 22.341], [0.875, 0.764, 20.945], [0.875, 4.544, 22.332], [7.907, 3.188, 18.67], [4.378, 8.542, 20.758], [0.411, 8.423, 15.219], [7.874, 4.543, 22.33], [5.683, 5.497, 15.455], [2.625, 0.447, 22.762], [1.355, 6.659, 14.697], [6.205, 4.425, 18.536], [1.0, 6.06, 17.664], [2.627, 7.133, 21.239], [9.622, 3.251, 22.705], [9.576, 2.008, 19.021], [1.574, 1.889, 16.57], [4.407, 3.282, 18.565], [2.576, 6.223, 16.5], [9.628, 8.503, 22.715], [7.908, 8.313, 18.492], [9.22, 1.933, 14.838], [6.477, 1.706, 13.163], [7.876, 6.018, 20.946], [9.624, 1.881, 21.234], [2.649, 7.581, 19.143], [9.627, 7.134, 21.24], [2.627, 5.692, 22.759], [3.812, 5.012, 17.788], [9.821, 8.108, 16.853], [9.605, 7.392, 19.146], [2.737, 2.136, 19.12], [2.626, 3.251, 22.697], [0.871, 3.291, 20.748], [9.626, 0.446, 22.766], [2.625, 1.88, 21.228], [7.875, 3.291, 20.745], [4.339, 7.392, 16.957], [9.625, 5.691, 22.76], [0.877, 6.016, 20.946], [9.034, 4.75, 18.654], [0.876, 8.542, 20.758], [0.87, 8.239, 18.438], [0.875, 9.798, 22.341], [6.126, 7.134, 21.238], [6.124, 3.249, 22.699], [6.058, 0.809, 17.135], [4.526, 2.356, 16.731], [0.463, 10.348, 14.691], [4.377, 6.016, 20.941], [2.625, 8.504, 22.712], [6.76, 5.923, 13.708], [8.137, 2.691, 12.345], [4.015, 1.072, 14.067], [2.428, 4.429, 15.565], [3.753, 0.766, 11.602], [1.368, 4.679, 13.61], [8.892, 6.816, 11.793], [9.994, 4.426, 12.219], [5.347, 9.969, 12.65], [1.182, 2.42, 14.041]]}, "structure_after_r2SCAN": {"cell_angstrom": [10.5, 10.5, 28.0], "elements": "Si O O O O O Si Si Si O O Si O O O O Si O Si O O Si Si O O O Si O O Si O O Si Si O Si O Si O O Si Si Si O O O O O Si O O O O O O O O O Si O O O Si O Si O Si O O O Si O Hf Hf Hf O O O O O O O O O O O O Hf Hf Hf O O Hf Hf Hf O Hf Hf O Hf Hf O O O O O Hf O O O Hf Hf O Hf O O O Hf O Hf O O O O O O O O Hf O O O O O O Hf Hf Hf O Hf O O O O Gd Gd O O Gd Gd O O O O", "tags": "1110001011101001010110000001010001111000110010010101001010110110100101012222112221122111111211222121212111221111211122122111122222122121222111221111111111", "positions_angstrom": [[9.865, 5.612, 11.168], [9.147, 5.192, 9.801], [6.211, 9.035, 10.231], [1.648, 9.165, 5.612], [3.771, 7.743, 5.234], [7.476, 1.032, 5.875], [0.139, 1.295, 14.179], [8.667, 5.42, 8.288], [8.564, 3.266, 15.444], [3.466, 3.545, 13.474], [7.165, 3.374, 10.507], [5.131, 8.196, 6.021], [6.247, 0.119, 15.328], [7.151, 5.95, 8.168], [3.136, 3.356, 7.177], [9.963, 1.064, 12.636], [9.757, 3.975, 6.265], [9.342, 7.894, 14.124], [4.71, 3.02, 7.149], [4.492, 2.94, 11.1], [2.008, 4.454, 9.28], [0.182, 9.459, 6.228], [2.316, 7.725, 5.93], [6.136, 0.165, 7.897], [9.752, 8.157, 5.89], [8.655, 4.036, 7.454], [6.038, 0.501, 6.337], [0.87, 10.185, 18.385], [9.465, 2.635, 5.46], [2.3, 5.703, 10.306], [4.958, 1.707, 6.211], [1.26, 6.576, 5.511], [10.224, 6.617, 6.075], [6.387, 8.862, 11.864], [5.674, 4.78, 12.476], [5.833, 2.644, 10.113], [9.564, 4.48, 15.906], [5.891, 5.716, 7.179], [1.317, 1.88, 8.479], [0.708, 3.971, 6.983], [5.556, 10.289, 9.383], [4.277, 4.137, 12.234], [0.189, 0.71, 8.637], [9.818, 6.382, 7.647], [1.82, 0.34, 11.815], [0.458, 9.828, 7.804], [9.933, 0.17, 5.512], [3.98, 10.286, 9.66], [9.016, 1.282, 6.228], [3.026, 5.096, 11.65], [6.062, 6.858, 6.005], [10.264, 0.426, 10.146], [9.345, 1.273, 7.849], [4.539, 5.926, 8.071], [6.085, 7.451, 12.467], [2.402, 7.455, 7.54], [10.484, 8.996, 11.985], [9.585, 5.311, 5.337], [0.297, 0.041, 11.623], [3.194, 6.991, 9.843], [4.741, 8.423, 7.592], [7.942, 9.261, 12.214], [9.165, 8.254, 12.566], [5.104, 2.772, 8.693], [5.627, 0.599, 13.936], [5.697, 9.625, 5.514], [1.774, 3.389, 8.048], [0.87, 6.203, 10.895], [5.662, 4.224, 6.579], [7.857, 3.886, 14.132], [3.788, 7.325, 8.347], [6.064, 1.047, 10.352], [4.419, 4.571, 22.336], [7.919, 9.824, 22.355], [6.169, 1.907, 21.24], [7.919, 0.792, 20.962], [1.976, 8.309, 16.673], [7.668, 2.684, 16.695], [6.171, 8.529, 22.724], [4.42, 3.318, 20.752], [7.923, 8.573, 20.769], [4.606, 10.274, 17.866], [7.693, 6.794, 17.196], [6.167, 5.718, 22.769], [6.166, 0.472, 22.776], [7.499, 10.074, 17.887], [6.169, 1.961, 19.017], [3.053, 2.501, 15.335], [4.354, 8.543, 18.62], [5.794, 5.951, 17.331], [6.102, 7.554, 19.055], [4.419, 0.791, 20.954], [9.599, 5.926, 17.275], [1.016, 1.584, 18.407], [4.419, 9.825, 22.351], [0.919, 0.792, 20.955], [0.919, 4.572, 22.342], [7.961, 3.203, 18.694], [4.421, 8.571, 20.768], [0.513, 8.434, 15.263], [7.918, 4.571, 22.34], [5.757, 5.483, 15.508], [2.669, 0.475, 22.772], [1.472, 6.694, 14.735], [6.254, 4.421, 18.545], [1.036, 6.093, 17.674], [2.671, 7.161, 21.249], [9.666, 3.279, 22.715], [9.623, 2.025, 19.051], [1.634, 1.926, 16.619], [4.458, 3.292, 18.59], [2.635, 6.234, 16.549], [9.672, 8.531, 22.725], [7.94, 8.334, 18.528], [9.346, 1.939, 14.906], [6.488, 1.684, 13.149], [7.92, 6.046, 20.956], [9.668, 1.91, 21.244], [2.692, 7.598, 19.162], [9.671, 7.162, 21.25], [2.671, 5.72, 22.77], [3.864, 5.016, 17.818], [9.892, 8.116, 16.866], [9.64, 7.418, 19.16], [2.788, 2.149, 19.145], [2.67, 3.28, 22.707], [0.914, 3.319, 20.758], [9.67, 0.474, 22.776], [2.669, 1.908, 21.238], [7.919, 3.319, 20.755], [4.395, 7.387, 16.997], [9.669, 5.72, 22.77], [0.921, 6.044, 20.956], [9.075, 4.758, 18.663], [0.92, 8.57, 20.768], [0.914, 8.26, 18.469], [0.919, 9.826, 22.351], [6.17, 7.162, 21.248], [6.168, 3.277, 22.709], [6.096, 0.815, 17.176], [4.577, 2.358, 16.769], [0.57, 10.342, 14.696], [4.42, 6.044, 20.951], [2.669, 8.532, 22.722], [6.881, 5.931, 13.771], [8.183, 2.668, 12.313], [4.064, 1.06, 14.128], [2.492, 4.439, 15.595], [3.822, 0.774, 11.644], [1.452, 4.718, 13.614], [8.964, 6.805, 11.828], [10.01, 4.383, 12.209], [5.406, 9.931, 12.707], [1.284, 2.418, 14.053]]}, "run_times": ["melt and quench of 2 cells with the learned potential PET-MAD, 64 runs (154 atoms): 1,945 to 4,539 s each on 4 vCPUs (AMD EPYC, Intel Xeon).", "r²SCAN relaxation in VASP, 128 runs (154 atoms): 628 to 22,147 s each on 16 vCPUs (AMD EPYC, Intel Xeon).", "HSE06 single point in VASP, 4 runs (154 atoms): 990 to 1,889 s each on 16 vCPUs (AMD EPYC)."]}